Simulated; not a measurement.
{"formula": "Ba6As2I3Cl", "space_group": "C2/m", "property": "relaxed structure and formation energy", "method": {"name": "r²SCAN+rVV10", "program": "dft"}, "notes": ["A learned potential took the relaxation's first steps, and DFT finished it. No distortion of lower symmetry was looked for, except any that an order of spins or orbitals brings, so the crystal may be unstable against one.", "The values with spin–orbit coupling rest on a further run, with no atom moved. All the others leave it out.", "The hull is built from a list of measured and predicted phases of these elements, in the same method. Most of those were relaxed by a learned potential and then loosely by DFT, which in a few left the potential's cell as it was.", "The states at the Fermi level are averaged over about 0.1 eV.", "A label such as Ba1 counts that element's sites, in the structure's order.", "The formation energy is relative to bcc Ba, grey As, solid I₂ and Cl₂ molecules.", "Our list of phases has no other structure of this formula, so none was compared."], "values": {"formation_energy_eV_per_atom": -1.819, "energy_above_hull_meV_per_atom": 6, "cohesive_energy_eV_per_atom": 3.91, "band_gap_eV": 0.0, "states_at_fermi_level_per_eV_per_atom": 0.39, "unenhanced_sommerfeld_coefficient_mJ_per_K2_per_mol_of_atoms": 0.92, "density_g_per_cm3": 4.92, "volume_Å3_per_atom": 39.07, "magnetic_order": "none", "formation_energy_with_spin_orbit_eV_per_atom": -1.813, "band_gap_with_spin_orbit_eV": 0.0, "states_at_fermi_level_with_spin_orbit_per_eV_per_atom": 0.39, "dimensions_of_bonding": 3, "is_polar": false, "nearest_neighbours_Å": {"Ba–As": 3.21, "Ba–Cl": 3.28, "Ba–I": 3.53}, "neighbours": {"Ba1": "2 As at 3.21 Å, 1 Cl at 3.28 Å and 3 I (1 at 3.53 and 2 at 3.59 Å) [BaAs₂ClI₃ octahedron, angles 81 to 95°]", "Ba2": "2 As at 3.21 Å, 1 Cl at 3.29 Å and 3 I (1 at 3.53 and 2 at 3.59 Å) [BaAs₂ClI₃ octahedron, angles 82 to 95°]", "As": "6 Ba at 3.21 Å", "I1": "6 Ba (2 at 3.53 and 4 at 3.59 Å)", "I2": "6 Ba (2 at 3.53 and 4 at 3.59 Å)", "Cl": "6 Ba (2 at 3.28 and 4 at 3.29 Å)"}, "lowest_mixture_of_other_formulas": [{"formula": "Ba2AsI", "space_group": "R-3m", "share_of_atoms": 0.667, "formation_energy_eV_per_atom": -1.756, "structure_is_by_analogy": true}, {"formula": "BaICl", "space_group": "Pnma", "share_of_atoms": 0.25, "formation_energy_eV_per_atom": -2.617, "structure_is_by_analogy": true}, {"formula": "Ba", "share_of_atoms": 0.083}], "energy_above_that_mixture_meV_per_atom": 6}, "structure": {"cell": {"a": 8.175, "b": 14.168, "c": 8.542, "beta": 108.59}, "sites": [["Ba", "4i", 0.2305, 0, 0.2143], ["Ba", "8j", 0.2424, 0.3293, 0.2158], ["As", "4g", 0, 0.1669, 0], ["I", "2c", 0, 0, 0.5], ["I", "4h", 0, 0.3348, 0.5], ["Cl", "2b", 0, 0.5, 0]], "relaxed_in": "r²SCAN+rVV10", "before_relaxation": {"source": "a calculated one from the Alexandria database", "space_group": "C2/m", "cell": {"a": 8.303, "b": 14.364, "c": 8.687, "beta": 108.5}, "sites": [["Ba", "4i", 0.2268, 0, 0.2121], ["Ba", "8j", 0.2434, 0.328, 0.2139], ["As", "4g", 0, 0.167, 0], ["I", "2c", 0, 0, 0.5], ["I", "4h", 0, 0.3353, 0.5], ["Cl", "2b", 0, 0.5, 0]]}}, "notes_on_the_results": {"notes": ["Through its 2 As, 3 I and 1 Cl, each Ba shares edges with 12 Ba, and corners with 6 Ba (Ba–As/Cl/I–Ba 178 to 180°).", "No moments survive from a start with parallel spins."], "on_the_method": {"known_error": "On compounds with a large volume per atom in our tests, it missed measured formation enthalpies by 0.06 eV per atom and volumes by 1.7% on average. Its competing phases and elements may have used any of our builds. Put on one zero, their energies agreed within 0.13 meV per atom in nine of ten, but about one magnetic run in fifty ended in another state."}}, "run_times": {"relaxation_and_ground_state": ["The learned potential PET-MAD, first guess at the structure, which DFT may not use (12 atoms): 12 s on 4 vCPUs (Intel Xeon).", "r²SCAN+rVV10 single point (12 atoms, 3×3×3 k-mesh, spin-polarised): 32 s on 4 vCPUs (Intel Xeon).", "r²SCAN+rVV10 single point, 2 runs (12 atoms, 80 k-points, light settings): 6 s (spin-polarised) and 11 s on 16 vCPUs.", "r²SCAN+rVV10 relaxation, 2 runs (12 atoms): 17 s (100 k-points, 6 steps) and 19 s (192 k-points, 2 steps) on 16 vCPUs.", "r²SCAN+rVV10 single point with band energies (12 atoms, 96 k-points, bands at 150 k-points): 33 s on 16 vCPUs (AMD EPYC).", "r²SCAN+rVV10 single point with density of states (12 atoms, 36 k-points, 288-point k-mesh for the density of states): 18 s on 16 vCPUs (AMD EPYC).", "r²SCAN+rVV10+SOC single point with density of states (12 atoms, 36 k-points, 288-point k-mesh for the density of states): 37 s on 16 vCPUs (AMD EPYC).", "Together these used 41 vCPU-minutes."]}}